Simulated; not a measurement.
{"formula": "Ba2UTiS6", "space_group": "C2/m", "property": "relaxed structure and formation energy", "method": {"name": "r²SCAN+rVV10", "program": "dft", "known_error": "On compounds of Pa to Cm in our tests, with or without rVV10, it missed over 50 measured formation enthalpies by 0.07 to 0.08 eV per atom and 147 volumes by 2.2% on average. Its competing phases and elements may have used any of our builds. Put on one zero, their energies agreed within 0.13 meV per atom in nine of ten, but about one magnetic run in fifty ended in another state."}, "notes": ["A learned potential took the relaxation's first steps, and DFT finished it. No distortion of lower symmetry was looked for, except any that an order of spins or orbitals brings, so the crystal may be unstable against one.", "The values with spin–orbit coupling rest on a further run, with no atom moved and the spins started along c. All the others leave it out. With Pa to Cm we haven't tested the coupling's effect on the formation energy against measurement, and it can differ much between functionals and between programs.", "The hull is built from a list of measured and predicted phases of these elements, in the same method. Most of those were relaxed by a learned potential and then loosely by DFT, which in a few left the potential's cell as it was.", "In our tests the cohesive energies of 22 transition metals missed by 0.4 eV per atom on average, and a compound carries its elements' errors in proportion.", "In our tests the cohesive energies of Th to Cm missed by up to 1 eV per atom.", "The states at the Fermi level are averaged over about 0.1 eV.", "A label such as S1 counts that element's sites, in the structure's order.", "The formation energy is relative to bcc Ba, α-U, ω-Ti (lower in r²SCAN+rVV10 than its usual form) and orthorhombic S₈.", "Our list of phases has no other structure of this formula, so none was compared.", "A partly filled 5f shell has several states in r²SCAN, and a calculation can end in one that is up to 0.1 eV per atom above the lowest, with another gap and another ranking of the magnetic orders.", "The moments on uranium are the spins alone, without the orbital moment, which opposes the spin and is usually as large or larger. The real moments on uranium, and their order, may be quite different, or they may vanish.", "Uranium has no stable isotope, so this crystal is radioactive.", "r²SCAN puts the filled 5f levels of uranium too high and the empty ones too low, which can close a gap, and then makes its magnetic order unreliable.", "Without a U, r²SCAN+rVV10 can turn an insulating sulfide or selenide with moments into a metal, as r²SCAN did GaV₄S₈ in our tests, though most such metals had no gap in HSE06 either.", "r²SCAN+rVV10 can give a metal moments that are too large, or that the real one lacks, and can choose the wrong order."], "values": {"formation_energy_eV_per_atom": -2.029, "energy_above_hull_meV_per_atom": 30, "cohesive_energy_eV_per_atom": 5.41, "band_gap_eV": 0.0, "states_at_fermi_level_per_eV_per_atom": 0.35, "unenhanced_sommerfeld_coefficient_mJ_per_K2_per_mol_of_atoms": 0.83, "density_g_per_cm3": 5.06, "volume_Å3_per_atom": 24.73, "magnetic_order": "ferromagnetic", "kind_of_order_is_decided_in_this_method": true, "net_moment_μB_per_formula_unit": 2.0, "formation_energy_with_spin_orbit_eV_per_atom": -2.038, "band_gap_with_spin_orbit_eV": 0.0, "states_at_fermi_level_with_spin_orbit_per_eV_per_atom": 0.4, "dimensions_of_bonding": 3, "is_polar": false, "nearest_neighbours_Å": {"Ti–S": 2.43, "U–S": 2.6, "Ba–S": 3.15}, "neighbours": {"Ba": "11 S at 3.15 to 3.80 Å [1 more S at 3.99 Å]", "U": "6 S at 2.60 Å [US₆ octahedron]", "Ti": "6 S (2 at 2.43 and 4 at 2.44 Å) [TiS₆ octahedron]", "S1": "1 Ti at 2.43 Å, 1 U at 2.60 Å and 3 Ba (1 at 3.15 and 2 at 3.54 Å)", "S2": "1 Ti at 2.44 Å, 1 U at 2.60 Å and 4 Ba (2 at 3.26 to 3.29 and 2 at 3.75 to 3.80 Å)"}, "lowest_mixture_of_other_formulas": [{"formula": "BaU2S5", "space_group": "P2_1/c", "share_of_atoms": 0.4, "formation_energy_eV_per_atom": -2.038, "structure_is_from": "the Materials Project"}, {"formula": "Ba2TiS4", "space_group": "Pnma", "share_of_atoms": 0.35, "formation_energy_eV_per_atom": -2.139, "structure_is_from": "the Materials Project"}, {"formula": "BaTiS3", "space_group": "Cc", "share_of_atoms": 0.25, "formation_energy_eV_per_atom": -1.979, "structure_is_from": "Alexandria"}], "energy_above_that_mixture_meV_per_atom": 30}, "structure": {"cell": {"a": 12.164, "b": 7.008, "c": 7.139, "beta": 125.65}, "sites": [["Ba", "4i", 0.2484, 0, 0.7441], ["U", "2a", 0, 0, 0], ["Ti", "2d", 0, 0.5, 0.5], ["S", "4i", 0.2587, 0, 0.1952], ["S", "8j", 0.0338, 0.257, 0.2925]], "relaxed_in": "r²SCAN+rVV10", "before_relaxation": {"source": "a calculated one from the Alexandria database", "space_group": "C2/m", "cell": {"a": 12.252, "b": 7.049, "c": 7.162, "beta": 125.48}, "sites": [["Ba", "4i", 0.2481, 0, 0.7433], ["U", "2a", 0, 0, 0], ["Ti", "2d", 0, 0.5, 0.5], ["S", "4i", 0.2578, 0, 0.2008], ["S", "8j", 0.03, 0.2569, 0.2879]]}}, "notes_on_the_results": {"notes": ["Through its 11 S, Ba shares faces with 4 Ba, 3 U and 3 Ti, edges with 2 Ba, 1 U and 1 Ti, and corners with 10 Ba. Through its 6 S, U shares faces with 6 Ba, edges with 2 Ba, and corners with 6 Ti. Through its 6 S, Ti shares faces with 6 Ba, edges with 2 Ba, and corners with 6 U."]}, "run_times": {"relaxation_and_ground_state": ["The learned potential PET-OMat, first guess at the structure, which DFT may not use (10 atoms): 10 s on 4 vCPUs (AMD EPYC).", "r²SCAN+rVV10 single point (10 atoms, 48 k-points, spin-polarised): 39 s on 4 vCPUs (Intel Xeon).", "r²SCAN+rVV10 single point, 17 runs: from 10 s (10 atoms, 192 k-points, light settings) to 1.9 min (20 atoms, 192 k-points, spin-polarised) on 16 vCPUs, summing to 13 min.", "r²SCAN+rVV10 relaxation, 3 runs (spin-polarised): from 3.3 min (10 atoms, 162 k-points, 6 steps) to 5.2 min (20 atoms, 81 k-points, 6 steps) on 16 vCPUs (Intel Xeon), summing to 12 min.", "r²SCAN+rVV10 single point (20 atoms, 96 k-points, spin-polarised, light settings): 88 s on 16 vCPUs (Intel Xeon).", "r²SCAN+rVV10 single point with band energies, 2 runs (10 atoms, 384 k-points, spin-polarised): 36 s (bands at 47 k-points) and 65 s (bands at 258 k-points) on 16 vCPUs (Intel Xeon).", "r²SCAN+rVV10 single point with density of states (10 atoms, 4×4×4 k-mesh, 8×8×8 k-mesh for the density of states, spin-polarised): 23 s on 16 vCPUs (Intel Xeon).", "r²SCAN+rVV10+SOC single point with density of states (10 atoms, 4×4×4 k-mesh, 8×8×8 k-mesh for the density of states): 79 s on 16 vCPUs (Intel Xeon).", "Together these used 8.1 vCPU-hours."]}}